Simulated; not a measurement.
{"formula": "YPaS3", "space_group": "Pnma", "property": "magnetic ordering temperature, exchange couplings and magnons", "method": {"name": "r²SCAN linear response, with a classical Monte Carlo", "program": "The DFT code and UppASD 6.0.2"}, "notes": ["The spins are turned slightly, with all the electrons free to relax, and the energy is mapped on E = −Σ J e·e over pairs of unit vectors, so a positive J favours parallel spins.", "The response is on a k-mesh of 240 points, with 212 empty bands and a smearing of 0.1 eV.", "The Curie–Weiss temperature is much rougher than an ordering temperature, and can have the wrong sign where couplings compete.", "The remaining notes are on the crystal's structure and ground state.", "Few compounds of Pa have been made, so a missing competing phase is likelier than usual.", "A partly filled 5f shell has several states in r²SCAN, and a calculation can end in one that is up to 0.1 eV per atom above the lowest, with another gap and another ranking of the magnetic orders.", "r²SCAN puts the filled 5f levels of protactinium too high and the empty ones too low, which can close a gap.", "r²SCAN can give a metal moments that are too large, or that the real one lacks, and can choose the wrong order."], "caution": "Some of these results are doubtful; see the notes after them.", "structure": {"cell": {"a": 7.406, "b": 3.891, "c": 15.083}, "sites": [["Y", "4c", 0.2393, 0.25, 0.0446], ["Pa", "4c", 0.377, 0.25, 0.7936], ["S", "4c", 0.1236, 0.25, 0.4317], ["S", "4c", 0.3439, 0.25, 0.2217], ["S", "4c", 0.4907, 0.25, 0.6074]], "relaxed_in": "r²SCAN", "starting_structure": "a calculated one from the Alexandria database"}, "values": {"neel_temperature_K": null}, "ground_state": {"method": "r²SCAN", "program": "dft", "energy_above_hull_meV_per_atom": 21, "magnetic_order": "antiferromagnetic"}, "notes_on_the_results": {"notes": ["Because of the f moments of Pa, none of the figures below is given as a value.", "In this calculation it is a metal. Its spins are Pa 1.46 μB, with what they induce around them. Spin–orbit coupling is left out, and the functional describes the f moments of Pa badly, so what follows may be far from the truth.", "The chief couplings in meV, each with the first atom's number of such neighbours and how their spins lie: Pa–Pa +29.5 (2 at 3.89 Å, parallel), −5.9 (2 at 3.93 Å, opposed), +0.30 (4 at 5.53 Å, opposed), −1.9 (2 at 7.78 Å, parallel), −0.7 (2 at 8.72 Å, opposed), −0.3 (4 at 8.72 Å, opposed).", "All of one atom's couplings add up to: Pa +67.3 meV. In such a sum each counts as positive where it favours this order. The model fades them out between 7 and 14 Å, and each sum is of the faded ones, though the chief couplings are given whole. In the model, parallel spins lie 12 meV per spin above this order, with the structure held.", "In the model this order is stable against every small turn, so no spiral, canting or other order lies lower.", "In a classical Monte Carlo (UppASD) it orders at 110 K, against 260 K in mean field. In one direction its order has next to no stiffness, since its layers or chains are hardly coupled or since couplings cancel, and a lone layer or chain of such spins never quite orders. So the Monte Carlo's figure is only an estimate: the temperature at which the order spreads across the finite sample that was simulated, or across one of its layers. Whether and where the real crystal orders would depend on its anisotropy and on quantum fluctuations, which are left out. The Curie–Weiss temperature is +171 K.", "Magnons, by UppASD's linear spin-wave theory without anisotropy: their band is 182 meV wide, and long waves travel at 19 km/s in the fastest direction and 5.6 in the slowest. The higher magnons would be broadened by the electrons' spin flips.", "The remaining notes are on the crystal's structure and ground state.", "The ground state's moments on protactinium are the spins alone, without the orbital moments that spin–orbit coupling brings. The real moments on protactinium, and their order, may be quite different, or they may vanish."]}, "run_times": {"this_property": ["r²SCAN single point (20 atoms, 36 k-points, spin-polarised, light settings): 52 s on 4 vCPUs (Intel Xeon).", "r²SCAN single point with exchange couplings (20 atoms, 240 k-points, spin-polarised): 54 min on 32 vCPUs (Intel Xeon).", "UppASD, classical Heisenberg Monte Carlo temperature scan with the model's ground state and spin waves (4 spins and 208 couplings per cell, supercells of some thousands of spins): 22 s on 16 vCPUs (AMD EPYC).", "Together these used 29 vCPU-hours."]}}